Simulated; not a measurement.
{"formula": "Ca2Ir5B4", "space_group": "Fmmm", "property": "plasma frequency and Fermi velocity", "method": {"name": "r²SCAN", "program": "The DFT code and BoltzTraP2 26.3.1", "known_error": "In our tests on 28 metals, its plasma frequencies missed the measured ones by 13% in the median and were mostly too high, most of all in the magnets Fe and FeSn, at 1.7 and 2.6 times the measured."}, "notes": ["BoltzTraP2 interpolated the bands from 636 irreducible k-points. The sums over the Fermi surface are at 300 K, without spin–orbit coupling. The plasma frequency is Drude's, unscreened. All electrons are taken to have one mean free path λ, which isn't calculated. Correlations that make electrons heavier are left out."], "values": {"plasma_frequency_eV": 3.41, "rms_fermi_velocity_1e5_m_per_s": 4.08, "resistivity_times_mean_free_path_1e-16_ohm_m2": 20.3, "lowest_plasma_frequency_eV": 2.92, "highest_plasma_frequency_eV": 3.87, "resistivity_times_mean_free_path_along_best_axis_1e-16_ohm_m2": 17.5, "resistivity_times_mean_free_path_along_worst_axis_1e-16_ohm_m2": 24.2}, "structure": {"cell": {"a": 5.499, "b": 9.816, "c": 11.273}, "sites": [["Ca", "8i", 0, 0, 0.3597], ["Ir", "4a", 0, 0, 0], ["Ir", "8e", 0.25, 0.25, 0], ["Ir", "8f", 0.25, 0.25, 0.25], ["B", "16m", 0, 0.1586, 0.1319]], "relaxed_in": "r²SCAN", "starting_structure": "a calculated one, made by putting other elements into a structure from the Materials Project or the Crystallography Open Database and relaxing it with the learned potential PET-OMat"}, "ground_state": {"method": "r²SCAN", "program": "dft", "energy_above_hull_meV_per_atom": 10, "magnetic_order": "none"}, "notes_on_the_results": {"notes": ["The plasma frequency is 3.87 eV along c, 3.38 along a and 2.92 along b, with a root mean square of 3.41. On their own k-mesh, these sums have 0.37 states per eV and atom at the Fermi level.", "The resistivity times λ is 17.5 × 10⁻¹⁶ Ω m² along c, 20.2 along a and 24.2 along b, with a harmonic mean of 20.3."]}, "run_times": {"this_property": ["r²SCAN single point with band energies, 5 runs (11 atoms, 7×7×7 k-mesh): from 9 s (bands at 99 k-points) to 16 s (bands at 320 k-points) on 16 vCPUs (AMD EPYC), summing to 60 s.", "BoltzTraP2, band interpolation and Boltzmann transport, 3 runs (11 atoms, 5 bands): from 6 s (99 irreducible k-points) to 10 s (240 irreducible k-points) on 4 vCPUs (AMD EPYC), summing to 24 s.", "Together these used 18 vCPU-minutes."]}}